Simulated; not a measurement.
{"formula": "RbLiPtBr6", "space_group": "P312", "property": "spin–orbit splittings at the band edges", "method": {"name": "r²SCAN with spin–orbit coupling", "program": "dft", "known_error": "In our tests on 11 semiconductors with no atom heavier than tellurium, r²SCAN's split-off energies were typically 5% under the measured ones (in Carrier and Wei, arXiv:cond-mat/0403409), while its gaps are usually too narrow, and its spin splittings have had only one test against measurement (Sakano et al., arXiv:1205.3005)."}, "notes": ["The bands, and so the gap, were made self-consistent with spin–orbit coupling, with no atom moved.", "Coordinates of k are in the reciprocal axes of the conventional cell.", "The remaining notes are on the crystal's structure and ground state.", "In our tests on compounds of Rh, Ir, Pd, Pt or Au with oxygen or a halogen, the gap in r²SCAN+rVV10 was typically 30 to 50% narrower than HSE06's, which may itself be too wide.", "With spin–orbit coupling a gap in r²SCAN+rVV10 is usually too narrow, so it needn't be nearer the real one than the gap without."], "values": {"r²SCAN_gap_without_the_coupling_eV": 1.93, "r²SCAN_gap_with_the_coupling_eV": 1.81, "valence_top_at": "K", "conduction_bottom_at": "near k = (0.67, −0.33, 0.25)", "valence_spin_splitting_meV": 170, "conduction_spin_splitting_meV": 22}, "structure": {"cell": {"a": 6.658, "c": 7.603}, "sites": [["Rb", "1a", 0, 0, 0], ["Li", "1d", "1/3", "2/3", 0.5], ["Pt", "1f", "2/3", "1/3", 0.5], ["Br", "6l", 0.372, 0.021, 0.6894]], "relaxed_in": "r²SCAN+rVV10", "starting_structure": "a calculated one from the Alexandria database"}, "ground_state": {"method": "r²SCAN+rVV10", "program": "dft", "energy_above_hull_meV_per_atom": 83, "magnetic_order": "none"}, "notes_on_the_results": {"notes": ["Without the coupling, neither edge is a threefold level that lies clear of the other bands, so no split-off energy is given.", "Spins at the valence edge: the band's two branches lie 166 meV apart, with their spins along [0 0 1]. The edge is a valley away from the k-points at which time reversal makes them meet, so it has no linear coefficient. Of such points the band comes nearest to the edge at M, 100 meV lower, near which its branches part by 2αk, with α of 0.37 eV Å roughly along [0 1 0], 0.09 along [2 1 0], and next to nothing at right angles to both.", "Spins at the conduction edge: the band's two branches lie 22 meV apart, with their spins along [0 0 1]. The edge is a valley away from the k-points at which time reversal makes them meet, so it has no linear coefficient. Of such points the band comes nearest to the edge at L, 41 meV higher, near which its branches part by 2αk, with α of 0.06 eV Å roughly along [0 3 −1] and under 0.05 across it."]}, "run_times": {"this_property": ["r²SCAN single point, 2 runs (9 atoms): 6 s (48 k-points) and 22 s (150 k-points) on 4 vCPUs (Intel Xeon).", "r²SCAN single point with band energies, 3 runs (9 atoms, 48 k-points): from 7 s (bands at 7 k-points) to 12 s (bands at 35 k-points) on 4 vCPUs (Intel Xeon), summing to 27 s.", "r²SCAN+SOC single point with band energies (9 atoms, 48 k-points, with a search for the band edges over many further k-points): 33 s on 16 vCPUs (Intel Xeon).", "Together these used 12 vCPU-minutes."]}}